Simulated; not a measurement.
{"formula": "Li2ZnGe", "space_group": "F-43m", "property": "relaxed structure and ground state", "method": {"name": "BLYP", "program": "dft", "in_general": "The crystal is relaxed with density functional theory in a plane-wave PAW code, using BLYP, a GGA functional, with spin. DFT starts from a learned potential's guess (PET-MAD or PET-OMat) where that lies near the starting structure, and from the starting structure too where the guess goes far. A few collinear magnetic orders are tried wherever a moment survives, and the relaxation keeps the starting symmetry unless such an order lowers it. All this is at 0 K, for perfectly ordered crystals, without zero-point energy, spin–orbit coupling, a Hubbard U or long-range dispersion forces."}, "values": {"volume_Å3_per_atom": 15.49, "density_g_per_cm3": 4.07, "formation_energy_eV_per_atom": -0.348, "band_gap_eV": 0.0, "magnetic_order": "none"}, "structure": {"cell": {"a": 6.281}, "sites": [["Li", "4a", 0, 0, 0], ["Li", "4c", 0.25, 0.25, 0.25], ["Zn", "4b", 0.5, 0.5, 0.5], ["Ge", "4d", 0.75, 0.75, 0.75]], "relaxed_in": "BLYP", "starting_structure": "a measured one from the Crystallography Open Database", "before_relaxation": {"space_group": "F-43m", "cell": {"a": 6.114}, "sites": [["Li", "4a", 0, 0, 0], ["Li", "4c", 0.25, 0.25, 0.25], ["Zn", "4b", 0.5, 0.5, 0.5], ["Ge", "4d", 0.75, 0.75, 0.75]]}}, "measured": ["Measured at an unlisted temperature: a = 6.114 Å (Solid State Sciences 8, 208, 2006; COD 1528672). The relaxed volume is 8.4% larger."], "notes_on_the_results": {"notes": ["Relaxed Li₂ZnGe: space group F-43m, 4 atoms in the primitive cell, 15.49 Å³ per atom, 4.07 g/cm³", "Neighbours: Li1 has 4 Li at 2.72 Å, 4 Ge at 2.72 Å and 6 Zn at 3.14 Å. Li2 has 4 Li at 2.72 Å, 4 Zn at 2.72 Å and 6 Ge at 3.14 Å. Zn has 10 Li (4 at 2.72 and 6 at 3.14 Å) and 4 Ge at 2.72 Å. Ge has 4 Zn at 2.72 Å and 10 Li (4 at 2.72 and 6 at 3.14 Å).", "Formation energy: −0.348 eV per atom, from bcc Li (space group Im-3m), hcp Zn (space group P6_3/mmc) and Ge (space group Fd-3m).", "Magnetism: no moments survive from a start with parallel spins.", "Band gap (BLYP): none, as the valence and conduction bands overlap, by at least 0.13 eV. The density of states at the Fermi level, averaged over about 0.1 eV, is 0.03 per eV per atom."]}, "run_times": {"this_calculation": ["BLYP single point, 3 runs (4 atoms): from 2 s (8×8×8 k-mesh, light settings) to 8 s (8×8×8 k-mesh, spin-polarised, light settings) on 4 vCPUs (AMD EPYC), summing to 13 s.", "BLYP relaxation, 3 runs (4 atoms): from 3 s (7×7×7 k-mesh, 5 steps) to 6 s (15×15×15 k-mesh, 4 steps) on 4 vCPUs (AMD EPYC), summing to 12 s.", "BLYP single point with band energies, 3 runs (4 atoms, 9×9×9 k-mesh): from 3 s (bands at 26 k-points) to 5 s (bands at 376 k-points) on 4 vCPUs (AMD EPYC), summing to 12 s.", "Together these used 2.5 vCPU-minutes."]}}